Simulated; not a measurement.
{"material": "amorphous SiO₂/largely crystalline HfO₂ with an oxide layer of 50% Yb and 50% Zr, at 3.6×10¹⁴ cations/cm²", "family": "thinner and thicker dipole layers between amorphous silica and largely crystalline hafnia", "design": {"dopant": "Zr", "codopant": "Yb", "share": 50, "cations": 4}, "added_cations_1e14_per_cm2": {"Yb": 1.81, "Zr": 1.81}, "method": "Learned potentials made this structure. NEP89 quenched the two films, and PET-MAD relaxed them, and then, with every mass set to 25 u, melted the middle of the stack at 5000 K, held it at 3200 K for 4.5 ps, cooled it to 1400 K in 9 ps and then to 100 K, and relaxed it. r²SCAN in VASP at 420 eV (PAW, Γ point, dipole correction) then relaxed it for up to 12 steps, towards 0.12 eV/Å. Atoms tagged 0 stayed where the potentials put them, and those tagged 2 moved as one body. A threshold shift is the vacuum step of a blank, which is the same stack with a layer of HfO₂, less this stack's. The learned potential is poor for open 4f shells, so it melted Lu in place of Yb, and only the DFT relaxation tells the two apart. There Yb is trivalent, with its 4f electrons held in the core, so their levels are left out of the gap. Our DFT code has no PAW file of Eu, Gd or Yb with 4f in the core, so VASP calculated these cells. The undoped ones are our DFT code's. The blank's layer has as many cations as this one. What HSE06 adds to the blank is taken from a blank with eight. No cell was tested for whether bonds still join the silica to the hafnia.", "check_against_measurements": "At this dose the method failed its check. With La, Al and Y, mean shifts from the blank were 0.165 V off, where predicting no shift gives 0.166, though the three came out in the measured order. From the stack with no layer, which wasn't the check's zero, they were 0.05 V off. The measured values were interpolated or scaled from other doses, and the other elements and quantities are unchecked at this one. No measured shift was compared for Yb. No measured shift was compared for Zr.", "limits": "There is no silicon channel, gate metal or fixed charge, and the layer was put at the interface by hand. The potentials have no explicit long-range electrostatics. PET-MAD's energies favour large dipoles more than r²SCAN's do, so it probably exaggerates differences between layers. The slab's free faces can set its gap. The melt's height is fixed by an assumed volume for each oxide, which the added thickness mostly repeats.", "note": "This is one small glass. Its step scatters from glass to glass by 0.6 to 1.2 V, depending on the layer, so only the mean of many is a prediction. A state's shares are of its weight inside VASP's PAW spheres, and another division would give other shares.", "zero_of_the_shifts": "The blank only adds HfO₂ to HfO₂, which should shift nothing, yet its vacuum step lies 0.21 ± 0.05 V from that of the stack with no layer, for an unknown cause. So the zero of these shifts is unsure by about that much, and those from the blank were mostly more negative than the measured ones. This layer's mean shift is negative from the blank and positive from the stack with no layer, so the calculation doesn't show which way it moves a threshold.", "threshold_shift_of_all_cells_V": {"mean": -0.121, "standard_error": 0.069, "cells": 128, "mean_from_the_stack_with_no_layer": 0.092}, "r2SCAN": {"vacuum_step_hafnia_less_silica_eV": -1.413, "slab_gap_eV": 4.295, "highest_filled_state_shares": {"O": 0.94, "Si": 0.0, "Hf": 0.05, "Yb": 0.0, "Zr": 0.01}, "lowest_empty_state_shares": {"O": 0.13, "Si": 0.0, "Hf": 0.8, "Yb": 0.01, "Zr": 0.06}, "threshold_shift_V": -0.453, "largest_force_left_eV_per_angstrom": 0.556, "dopants": {"Yb": {"effective_coordination_number": 5.04, "oxygen_bond_angstrom": 2.166, "share_of_its_oxygens_on_Si": 0.56, "share_of_its_oxygens_on_Hf": 0.44}, "Zr": {"effective_coordination_number": 4.81, "oxygen_bond_angstrom": 2.052, "share_of_its_oxygens_on_Si": 0.27, "share_of_its_oxygens_on_Hf": 0.64}}, "Si_O_Si_bridges": 43, "oxygens_on_one_Si": 10, "O_O_bonds": 0}, "structure_from_the_learned_potentials": {"cell_angstrom": [10.5, 10.5, 28.0], "elements": "O Si O O Si Si O O O O O Si O Si O Si O O Si O O O O Si Si O Si O Si O Si O O O Si Si O O Si O O O Si O Si O Si Si Si O O O Si Si O O O Si O O O O O O O Si O O O O O O O O O Hf Hf O O O O O O O O Hf O O O O O O O Hf O O O O O O Hf Hf O O O O Hf O Hf Hf O O O Hf Hf O O O O Hf O O O Hf O Hf O O O Hf Hf Hf O Hf O Hf O Hf Hf Hf Hf O O Hf Yb O O Yb Zr O O Zr O O O", "tags": "10000011001001100010110110111100101010111001000100110000111000100000101021221112222212211222121221111221111112211112122111212222222222111122111111111111111", "positions_angstrom": [[8.435, 9.198, 9.714], [5.124, 1.172, 6.308], [5.323, 3.706, 8.646], [8.865, 1.651, 6.011], [7.66, 2.62, 6.53], [10.136, 1.412, 6.982], [6.087, 9.837, 13.872], [3.607, 0.5, 10.542], [8.237, 4.099, 6.278], [4.528, 6.225, 8.652], [8.646, 8.132, 17.255], [8.641, 9.618, 8.138], [7.549, 8.554, 5.287], [3.178, 1.032, 12.021], [0.929, 3.228, 10.183], [0.167, 6.698, 8.672], [8.772, 8.165, 7.436], [3.753, 8.69, 9.114], [2.862, 9.972, 9.502], [9.89, 0.076, 7.86], [9.079, 4.241, 10.082], [4.352, 1.195, 13.118], [0.75, 8.021, 7.876], [9.023, 9.354, 16.227], [1.151, 9.503, 11.922], [2.434, 0.303, 8.172], [7.498, 8.128, 10.555], [7.817, 6.541, 10.436], [2.165, 3.799, 11.018], [3.303, 4.291, 10.01], [5.025, 7.752, 8.697], [9.002, 6.321, 5.468], [6.154, 1.86, 10.382], [10.246, 2.674, 8.01], [9.398, 1.198, 12.018], [6.013, 2.256, 8.843], [10.39, 10.466, 12.103], [3.163, 4.462, 7.249], [9.958, 2.938, 9.631], [2.608, 2.53, 11.927], [7.598, 8.462, 12.139], [3.552, 1.296, 5.928], [1.809, 5.321, 6.947], [2.321, 10.338, 12.711], [9.44, 5.14, 6.496], [1.423, 5.681, 8.5], [2.34, 0.419, 6.562], [9.136, 5.702, 10.782], [8.935, 7.883, 5.828], [7.305, 10.165, 7.414], [1.569, 9.441, 10.345], [9.52, 2.458, 12.979], [4.047, 4.688, 8.641], [1.264, 8.144, 6.327], [5.156, 1.198, 7.946], [0.493, 4.634, 6.226], [6.041, 8.175, 9.879], [7.572, 9.488, 13.405], [9.316, 1.67, 10.446], [9.471, 5.82, 7.974], [0.996, 1.225, 6.157], [10.416, 8.448, 5.424], [9.399, 5.595, 12.386], [2.024, 6.709, 6.08], [6.22, 2.295, 5.818], [6.49, 9.203, 6.366], [7.465, 2.416, 8.134], [5.609, 8.139, 7.221], [10.327, 6.715, 10.238], [2.268, 9.375, 6.04], [1.827, 5.021, 12.006], [5.518, 10.246, 5.631], [4.443, 5.08, 22.663], [0.301, 5.093, 19.082], [6.928, 10.329, 20.896], [8.403, 3.329, 22.282], [6.786, 4.909, 17.405], [5.582, 8.574, 19.076], [5.516, 6.53, 16.912], [1.678, 3.326, 20.897], [4.445, 8.578, 22.66], [6.925, 3.33, 20.9], [9.65, 3.338, 20.695], [4.446, 1.579, 22.66], [2.627, 3.648, 17.627], [5.813, 5.08, 21.19], [4.403, 10.331, 20.703], [5.341, 0.006, 16.851], [8.304, 5.367, 18.536], [1.678, 6.826, 20.899], [2.003, 1.574, 22.71], [9.698, 1.581, 22.649], [5.99, 1.818, 15.067], [0.564, 5.076, 21.182], [8.256, 0.242, 16.632], [7.257, 8.58, 22.711], [2.002, 5.074, 22.712], [0.366, 1.807, 18.917], [3.769, 8.738, 15.33], [7.921, 2.988, 17.734], [1.686, 1.876, 17.312], [0.567, 8.575, 21.18], [4.399, 6.831, 20.704], [5.296, 5.056, 19.029], [0.369, 6.569, 16.92], [5.421, 3.397, 16.982], [4.424, 0.089, 15.0], [5.698, 1.569, 18.946], [4.046, 6.745, 15.312], [0.568, 1.575, 21.179], [7.258, 1.578, 22.71], [2.906, 6.494, 17.244], [3.448, 4.606, 15.299], [9.652, 6.877, 18.52], [4.278, 3.144, 18.63], [2.003, 8.577, 22.71], [3.136, 1.377, 18.669], [6.927, 6.829, 20.9], [1.68, 10.327, 20.894], [1.589, 4.999, 16.186], [3.155, 8.793, 18.252], [0.877, 8.081, 12.562], [9.696, 5.081, 22.656], [9.716, 3.458, 18.555], [9.698, 8.578, 22.651], [8.404, 6.827, 22.284], [4.398, 3.334, 20.705], [9.65, 6.83, 20.695], [7.256, 5.079, 22.713], [3.148, 3.325, 22.289], [8.404, 10.328, 22.28], [5.815, 1.578, 21.189], [9.654, 10.33, 20.695], [3.15, 10.325, 22.286], [0.582, 8.313, 18.906], [6.767, 1.508, 16.9], [7.298, 4.608, 15.5], [4.414, 7.006, 18.558], [3.15, 6.825, 22.289], [5.816, 8.58, 21.188], [4.443, 10.274, 18.625], [0.168, 4.906, 14.64], [5.317, 5.94, 14.1], [1.51, 8.24, 17.132], [8.745, 4.156, 13.861], [0.312, 3.348, 16.777], [2.027, 6.694, 14.808], [6.284, 1.681, 12.416], [0.866, 6.199, 13.204], [0.177, 9.509, 16.296], [8.571, 9.08, 14.625], [5.458, 4.025, 14.689], [8.018, 0.431, 12.6], [2.801, 0.994, 15.894], [6.65, 3.598, 13.104]]}, "structure_after_r2SCAN": {"cell_angstrom": [10.5, 10.5, 28.0], "elements": "O Si O O Si Si O O O O O Si O Si O Si O O Si O O O O Si Si O Si O Si O Si O O O Si Si O O Si O O O Si O Si O Si Si Si O O O Si Si O O O Si O O O O O O O Si O O O O O O O O O Hf Hf O O O O O O O O Hf O O O O O O O Hf O O O O O O Hf Hf O O O O Hf O Hf Hf O O O Hf Hf O O O O Hf O O O Hf O Hf O O O Hf Hf Hf O Hf O Hf O Hf Hf Hf Hf O O Hf Yb O O Yb Zr O O Zr O O O", "tags": "10000011001001100010110110111100101010111001000100110000111000100000101021221112222212211222121221111221111112211112122111212222222222111122111111111111111", "positions_angstrom": [[8.439, 9.18, 9.713], [5.124, 1.172, 6.308], [5.323, 3.706, 8.646], [8.865, 1.651, 6.011], [7.66, 2.62, 6.53], [10.136, 1.412, 6.982], [6.13, 9.85, 13.815], [3.775, 0.602, 10.419], [8.237, 4.099, 6.278], [4.528, 6.225, 8.652], [8.79, 8.412, 17.03], [8.641, 9.618, 8.138], [7.549, 8.554, 5.287], [3.496, 1.185, 11.899], [0.91, 3.242, 10.226], [0.167, 6.698, 8.672], [8.772, 8.165, 7.436], [3.753, 8.69, 9.114], [2.949, 10.031, 9.491], [9.89, 0.076, 7.86], [9.048, 4.188, 10.053], [4.715, 1.441, 12.926], [0.75, 8.021, 7.876], [9.181, 9.575, 15.958], [1.386, 9.744, 12.022], [2.434, 0.303, 8.172], [7.488, 8.086, 10.508], [7.799, 6.509, 10.273], [2.176, 3.821, 11.006], [3.301, 4.271, 9.983], [5.025, 7.752, 8.697], [9.002, 6.321, 5.468], [6.216, 1.885, 10.373], [10.246, 2.674, 8.01], [9.448, 1.149, 11.906], [6.013, 2.256, 8.843], [10.778, 10.876, 12.284], [3.163, 4.462, 7.249], [9.971, 2.916, 9.612], [2.686, 2.565, 11.9], [7.556, 8.313, 12.106], [3.552, 1.296, 5.928], [1.809, 5.321, 6.947], [2.754, 10.425, 12.71], [9.44, 5.14, 6.496], [1.423, 5.681, 8.5], [2.34, 0.419, 6.562], [9.088, 5.672, 10.699], [8.935, 7.883, 5.828], [7.305, 10.165, 7.414], [1.676, 9.63, 10.425], [9.118, 2.471, 12.734], [4.047, 4.688, 8.641], [1.264, 8.144, 6.327], [5.156, 1.198, 7.946], [0.493, 4.634, 6.226], [6.024, 8.188, 9.873], [7.584, 9.447, 13.267], [9.397, 1.551, 10.322], [9.471, 5.82, 7.974], [0.996, 1.225, 6.157], [10.416, 8.448, 5.424], [9.385, 5.645, 12.292], [2.024, 6.709, 6.08], [6.22, 2.295, 5.818], [6.49, 9.203, 6.366], [7.465, 2.416, 8.134], [5.609, 8.139, 7.221], [10.324, 6.701, 10.239], [2.268, 9.375, 6.04], [1.882, 5.096, 11.937], [5.518, 10.246, 5.631], [4.702, 5.376, 22.202], [0.579, 5.358, 18.609], [7.186, 10.624, 20.434], [8.661, 3.625, 21.821], [6.976, 5.216, 17.058], [5.808, 8.888, 18.615], [5.644, 6.82, 16.515], [1.936, 3.621, 20.435], [4.704, 8.873, 22.198], [7.183, 3.626, 20.439], [9.908, 3.633, 20.234], [4.704, 1.874, 22.199], [2.816, 3.895, 17.236], [6.071, 5.376, 20.729], [4.661, 10.627, 20.242], [5.404, 0.446, 16.336], [8.578, 5.621, 18.103], [1.936, 7.121, 20.438], [2.262, 1.869, 22.249], [9.956, 1.877, 22.187], [6.68, 2.334, 14.623], [0.823, 5.372, 20.72], [8.434, 0.481, 16.318], [7.516, 8.876, 22.25], [2.261, 5.369, 22.25], [0.557, 2.089, 18.535], [3.57, 8.925, 15.173], [8.127, 3.317, 17.244], [1.852, 2.129, 16.969], [0.826, 8.871, 20.718], [4.658, 7.127, 20.243], [5.526, 5.342, 18.611], [0.547, 6.895, 16.484], [5.618, 3.689, 16.562], [4.342, 0.145, 14.638], [5.918, 1.856, 18.52], [4.139, 6.95, 14.979], [0.826, 1.871, 20.718], [7.517, 1.874, 22.249], [3.044, 6.747, 16.936], [3.624, 4.911, 14.982], [9.917, 7.177, 18.116], [4.491, 3.412, 18.191], [2.262, 8.873, 22.249], [3.36, 1.659, 18.254], [7.185, 7.124, 20.439], [1.939, 10.622, 20.432], [1.738, 5.267, 15.925], [3.386, 9.095, 17.85], [0.939, 8.346, 12.58], [9.955, 5.377, 22.195], [9.902, 3.767, 18.14], [9.956, 8.873, 22.19], [8.662, 7.123, 21.822], [4.656, 3.63, 20.244], [9.909, 7.126, 20.233], [7.514, 5.374, 22.252], [3.407, 3.62, 21.828], [8.662, 10.623, 21.819], [6.073, 1.874, 20.727], [9.912, 10.625, 20.233], [3.408, 10.621, 21.825], [0.846, 8.586, 18.484], [7.01, 1.81, 16.484], [7.405, 5.105, 15.146], [4.592, 7.334, 18.148], [3.408, 7.121, 21.828], [6.074, 8.875, 20.727], [4.667, 10.571, 18.183], [0.266, 5.084, 14.419], [5.413, 6.321, 13.712], [1.764, 8.547, 16.65], [8.85, 4.262, 13.792], [0.49, 3.568, 16.407], [2.134, 6.854, 14.477], [6.745, 2.006, 12.367], [0.85, 6.374, 12.972], [0.325, 9.763, 15.968], [8.665, 9.143, 14.438], [5.627, 4.423, 14.291], [8.145, 0.24, 12.345], [2.847, 1.162, 15.545], [6.746, 4.082, 12.7]]}, "run_times": ["melt and quench of 2 cells with the learned potential PET-MAD, 64 runs (155 atoms): 2,494 to 3,785 s each on 4 vCPUs (AMD EPYC, Intel Xeon).", "r²SCAN relaxation in VASP, 128 runs (155 atoms): 905 to 5,719 s each on 16 vCPUs (AMD EPYC, Intel Xeon).", "HSE06 single point in VASP, 4 runs (155 atoms): 1,157 to 1,692 s each on 16 vCPUs (AMD EPYC, Intel Xeon)."]}